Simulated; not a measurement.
{"formula": "Sr(N3)2", "space_group": "Fddd", "property": "the electronic and static permittivities, Born charges and optical vibrations at Γ", "method": {"name": "the dielectric response, starting from the crystal as relaxed in HSE06", "program": "our DFT code", "run_in": "HSE06", "as_run": ["Our DFT code calculated the response to a field and the vibrations at Γ by perturbation theory in HSE06, for the relaxed crystal. The force constants come from a coarser k-mesh than usual, and are corrected by the change that r²SCAN shows between the two."], "by_quantity": ["birefringence: HSE06, of the electrons alone, at long wavelengths; in size", "refractive index: HSE06, of the electrons alone, at long wavelengths"], "in_general": "Perturbation theory gives the electronic permittivity and, except in most magnets, the Born charges. Where it can't take the ground state's functional, another stands in. Harmonic vibrations give the ions' part. Against measurements, r²SCAN's electronic permittivity was typically 5% off (HSE06's 2%), at worst 31% high or 66% low, and the top frequency 3%. Across 120 crystals, r²SCAN's static permittivity was typically 4% off below 20, and 21% above. Our DFT code gives the electrons' response and force constants. A repeat uses VASP. Our own scripts take slopes where runs give only forces or Berry phases, impose symmetry and sum rules, find the modes, and apply Gonze and Lee's formulas."}, "notes": ["Our DFT code calculated the response to a field and the vibrations at Γ by perturbation theory in HSE06, for the relaxed crystal. The force constants come from a coarser k-mesh than usual, and are corrected by the change that r²SCAN shows between the two."], "structure": {"origin_choice": 2, "cell": {"a": 6.122, "b": 11.581, "c": 12.033}, "sites": [["Sr", "8a", 0.125, 0.125, 0.125], ["N", "16g", 0.125, 0.125, 0.4993], ["N", "32h", 0.0216, 0.311, 0.9997]], "relaxed_in": "HSE06", "starting_structure": "a measured one from the Crystallography Open Database"}, "values": {"electronic_permittivity": 2.75, "static_permittivity": 6.6, "refractive_index": 1.658, "birefringence": 0.359, "lowest_optical_vibration_at_Γ_in_cm⁻¹": 68, "highest_vibration_at_Γ_without_the_longitudinal_shift_in_cm⁻¹": 2222, "highest_vibration_at_Γ_with_the_longitudinal_shift_in_cm⁻¹": 2302}, "notes_on_the_results": {"notes": ["Electronic permittivity ε∞, with the ions held: 3.31 along a, 2.81 along b and 2.13 along c, with a mean of 2.75. Well below the gap and above the vibrations, the mean gives a refractive index of 1.658, and the birefringence is 0.359.", "Born charges in e, as means over directions: Sr +2.77 (principal values +2.27, +2.77 and +3.25), N1 +1.36 (principal values −0.01, +0.05 and +4.04), N2 −1.37 (principal values −2.92, −0.76 and −0.44).", "Static permittivity, with the ions free and the cell held: 8.50 along a, 6.56 along b and 4.85 along c, with a mean of 6.64. Of the 3.89 that the ions add to the mean, 1.63 comes from the vibration at 165 cm⁻¹ (kinetic energy 52% N and 48% Sr), 1.00 from that at 149 cm⁻¹ (61% N and 39% Sr) and 0.83 from that at 138 cm⁻¹ (53% N and 47% Sr). The polar vibrations' mean frequency, weighted by what each adds and taken over inverse squares, is 159 cm⁻¹.", "Optical vibrations at Γ, without the longitudinal shift, run from 68 to 2222 cm⁻¹, and number 39. The lowest one's kinetic energy is 100% N, and the highest one's 100% N. With the field that a long polar wave brings, the highest frequency in any direction is 2302 cm⁻¹."]}, "run_times": {"this_calculation": ["Our DFT code, HSE06 DFPT Γ-point phonons with their ground state (14 atoms, 3×3×3 k-mesh): 5.8 min on 16 vCPUs (Intel Xeon).", "Our DFT code, r²SCAN DFPT Γ-point phonons with their ground state, 2 runs (14 atoms): 9 s (3×3×3 k-mesh) and 9 s (45 k-points) on 16 vCPUs (AMD EPYC).", "Our DFT code, HSE06 single point (14 atoms, 3×3×3 k-mesh): 12 s on 16 vCPUs (AMD EPYC).", "Our DFT code, HSE06 DFPT permittivity and Born charges with their ground state (14 atoms, 3×3×3 k-mesh, 4×4×4 k-mesh for the field's response in a reduced basis, 2×2×2 k-mesh for the exact exchange in that response): 21 min on 16 vCPUs (Intel Xeon).", "Together these used 7.4 vCPU-hours."]}}